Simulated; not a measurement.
{"formula": "FeInF6", "space_group": "R-3", "property": "magnetic ordering temperature, exchange couplings and magnons", "method": {"name": "r²SCAN+U (U = 2.5 eV on Fe) fit to collinear orders' energies, with a classical Monte Carlo", "program": "The DFT code and UppASD 6.0.2", "known_error": "On oxides and fluorides with a U it was mostly too low, and came within a quarter of the measured ordering temperature for 7 of 9 in our first test but only 1 of 11 in a second, where it gave 0.1 to 2 times the measured one, and it was far too high for a ferromagnetic iodide."}, "notes": ["These values belong to the calculated collinear order, which may well not be the real one, and another order would have others.", "The couplings are from the energies of collinear orders, with the relaxed crystal held. 18 runs were made, in cells of up to 32 atoms. The k-meshes have 24 to 49 points.", "The model leaves out anisotropy, which can hold a collinear order against a small gain.", "The Curie–Weiss temperature is much rougher than an ordering temperature, and can have the wrong sign where couplings compete.", "A coupling's neighbours are the number of such pairs that an atom of its first site has, on average.", "With the same couplings, quantum spins S would have mean-field and Curie–Weiss temperatures (S + 1)/S times as large as these classical ones.", "With a U the couplings and magnons may still be too strong. Classical spins order too low, which can hide that in the temperature.", "The remaining notes are on the crystal's structure and ground state.", "In our tests on five chlorides and bromides, the gap in r²SCAN with a U was up to 1.5 eV too narrow. We have tested no fluoride, whose gap may be several eV too narrow.", "r²SCAN+U can choose the wrong magnetic order, or give one to a crystal that really has none."], "caution": "Some of these results are doubtful; see the notes after them.", "values": {"neel_temperature_K": null, "mean_field_temperature_K": null, "curie_weiss_temperature_K": -24, "model_keeps_the_order": false, "magnon_bandwidth_meV": null, "mean_spins_with_what_they_induce_μB": {"Fe": 5.0}, "chief_couplings": [{"pair": "Fe–Fe", "distance_Å": 5.19, "neighbours": 6, "spins": "67% opposed", "J_meV": -0.38}, {"pair": "Fe–Fe", "distance_Å": 5.55, "neighbours": 6, "spins": "67% opposed", "J_meV": -0.66}, {"pair": "Fe–Fe", "distance_Å": 7.6, "neighbours": 6, "spins": "parallel", "J_meV": 0.01}, {"pair": "Fe–Fe", "distance_Å": 8.99, "neighbours": 6, "spins": "67% opposed", "J_meV": 0.0}]}, "structure": {"cell": {"a": 5.188, "c": 14.01}, "sites": [["Fe", "3a", 0, 0, 0], ["In", "3b", 0, 0, 0.5], ["F", "18f", 0.0138, 0.3813, 0.747]], "relaxed_in": "r²SCAN+U (U = 2.5 eV on Fe)", "starting_structure": "a calculated one, made by putting other elements into a structure from the Materials Project or the Crystallography Open Database and relaxing it with the learned potential PET-OMat"}, "ground_state": {"method": "r²SCAN+U", "program": "dft", "energy_above_hull_meV_per_atom": 7, "magnetic_order": "antiferromagnetic"}, "notes_on_the_results": {"notes": ["They are fitted to E = −Σ J e·e over pairs of unit vectors, so a positive J favours parallel spins. There are 6 couplings, out to 9.2 Å, which take in those of longer bonds. Of the couplings, 2 are too small to tell from none, and taken as none. The fit misses the energies by 0.00 meV per spin, where those energies span 4.2 meV per spin.", "All of one atom's couplings add up to: Fe +2.17 meV. In such a sum each counts as positive where it favours this order. In the model, parallel spins lie 4.2 meV per spin above this order, with the structure held.", "Cooled in UppASD, the model ends in a spiral or canted state, 0.07 meV per spin below this order. That gain is 6.4% of the cooled state's energy. In that state the Fe–Fe pairs at 5.19 Å that are opposed in this order have a mean cosine of −0.57, and the Fe–Fe pairs at 5.55 Å that are parallel in this order have a mean cosine of +0.12.", "In a classical Monte Carlo (UppASD) the cooled state orders at 3.0 K, against 9.0 K in mean field. Since that state isn't the collinear order that was calculated, neither of its temperatures is given as a value."]}, "run_times": {"this_property": ["r²SCAN+U single point, 16 runs (spin-polarised): from 6 s (16 atoms, 48 k-points) to 17 s (32 atoms, 24 k-points) on 16 vCPUs (AMD EPYC), summing to 2.9 min.", "r²SCAN+U single point, 2 runs (16 atoms, 49 k-points, spin-polarised): 12 to 16 s each on 4 vCPUs (AMD EPYC).", "UppASD, classical Heisenberg Monte Carlo temperature scan with the model's ground state (2 spins and 24 couplings per cell, supercells of some thousands of spins): 35 s on 16 vCPUs (AMD EPYC).", "Together these used 58 vCPU-minutes."]}}